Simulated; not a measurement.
{"formula": "Hf2CuAl3", "space_group": "P6_3/mmc", "property": "a calculation that gave no result", "of": {"calculation": "magnetocrystalline anisotropy", "settings": {"functional": "r2SCAN", "self-consistent": false}}, "method": {"name": "magnetocrystalline anisotropy, for the crystal as relaxed in r²SCAN", "program": "dft"}, "caution": "The crystal's structure or ground state is in some doubt; see the notes after the results.", "structure": {"cell": {"a": 5.264, "c": 8.206}, "sites": [["Hf", "4f", "1/3", "2/3", 0.0673], ["Cu", "2a", 0, 0, 0], ["Al", "6h", 0.8312, 0.6624, 0.25]], "relaxed_in": "r²SCAN", "starting_structure": "a calculated one from the Alexandria database"}, "ground_state": {"method": "r²SCAN", "program": "dft", "energy_above_hull_meV_per_atom": 5, "magnetic_order": "ferromagnetic"}, "notes_on_the_results": {"notes": ["The anisotropy is not settled, since the spins' response to spin–orbit coupling could not be solved.", "The remaining notes are on the crystal's structure and ground state.", "The crystal lies 5 meV per atom above another structure of this formula, one from the Materials Project in space group R-3m.", "DFT often gives a metal weak moments that the real one lacks, so this one's may not be real."]}, "run_times": {"this_calculation": ["r²SCAN single point with force-theorem magnetic anisotropy, stopped by an error, 2 runs (12 atoms, 245 k-points, spin-polarised): 31 to 78 s each on 16 vCPUs (AMD EPYC)."]}}